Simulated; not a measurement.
{"formula": "FeNbO4", "space_group": "C2/m", "property": "refractive index and optical absorption", "method": {"name": "r²SCAN+U by independent particles, moved to HSE06's gap, without excitons, local fields, phonons or spin–orbit coupling", "program": "dft", "known_error": "We have no test on magnets, and in our tests on 54 other crystals with direct gaps over 1.2 eV, it missed the refractive index measured below the gap by 3% on average."}, "notes": ["In a magnet one shift for all transitions is crude, and those within an ion's own shell, which colour many such crystals, are missing. Its magnetic order, with its orbitals, has less symmetry than the given structure, and so adds to any difference between polarisations. Domains, or warmth, would average that part out.", "The onsets share the error of HSE06's gap. In our tests on 44 magnetic insulators of 3d metals, HSE06 missed the measured gap, mostly an edge of absorption, by 0.7 eV on average, and was usually too wide.", "The remaining notes are on the crystal's structure and ground state.", "In our tests on oxides, the gap in r²SCAN with a U missed measured ones by 0.5 eV on average, and was about as often too wide as too narrow.", "r²SCAN+U can choose the wrong magnetic order, or give one to a crystal that really has none."], "values": {"refractive_index_at_long_wavelengths": 2.15, "electronic_permittivity": 4.62, "refractive_index_at_589_nm": 2.23, "refractive_index_at_589_nm_by_polarisation": {"at 17° from a": 2.18, "at 5° from b": 2.25, "at 35° from c": 2.26}, "birefringence_at_long_wavelengths": 0.069, "birefringence_at_589_nm": 0.078, "abbe_number": 19, "onset_of_direct_absorption_at_1_per_μm_eV": 3.84, "onset_above_band_gap_eV": 0.15, "onset_of_direct_absorption_at_10_per_μm_eV": 4.08, "direct_absorption_at_589_nm_per_μm": 0, "efficiency_of_an_ideal_solar_cell_0.5_μm_thick_by_direct_absorption_percent": 0.2}, "structure": {"cell": {"a": 12.549, "b": 3.838, "c": 6.694, "beta": 107.54}, "sites": [["Fe", "4i", 0.1985, 0, 0.3103], ["Nb", "4i", 0.1032, 0, 0.7279], ["O", "4i", 0.054, 0, 0.3657], ["O", "4i", 0.137, 0, 0.0091], ["O", "4i", 0.2568, 0, 0.6472], ["O", "4i", 0.3651, 0, 0.2988]], "relaxed_in": "r²SCAN+U (U = 2.5 eV on Fe)", "starting_structure": "a calculated one from the Materials Project"}, "ground_state": {"method": "r²SCAN+U", "program": "dft", "energy_above_hull_meV_per_atom": 0, "magnetic_order": "antiferromagnetic"}, "notes_on_the_results": {"notes": ["Every transition is moved up by 1.00 eV, which makes the least direct gap 3.84 eV, as in HSE06. The band gap in HSE06 is 3.69 eV, and without phonons nothing is absorbed between the two.", "The transition across r²SCAN+U's least direct gap is weak: its Kane energy 2|p|²/m is 0.19 eV, as a mean over polarisations. The first transition at that point whose mean Kane energy is 1 eV or more lies 2.08 eV higher.", "Some polarisation reaches 1 per μm at 3.84 eV, and at 3.95 eV all of them do, a spread of 0.11 eV.", "Up to 11 eV, the mean ε₂, smoothed, has peaks of 2.4 at 4.3 eV, 6.3 at 6.6 eV, 5.4 at 7.6 eV and 4.0 at 9.8 eV."]}, "run_times": {"this_property": ["HSE06 single point with band energies (24 atoms, 24 k-points, bands at 4 k-points, spin-polarised): 5.1 min on 16 vCPUs (AMD EPYC).", "r²SCAN+U single point with independent-particle optics, 2 runs (24 atoms, 144 k-points, spin-polarised): 49 s (1 k-point for the optics, 77 empty bands) and 26 min (108 empty bands) on 16 vCPUs (AMD EPYC).", "Together these used 8.6 vCPU-hours."]}}